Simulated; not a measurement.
{"formula": "SrGd2F8", "space_group": "C2/m", "property": "refractive index and optical absorption", "method": {"name": "r²SCAN by independent particles, moved to HSE06's gap, without excitons, local fields, phonons or spin–orbit coupling", "program": "dft", "known_error": "We have no test on magnets, and in our tests on 54 other crystals with direct gaps over 1.2 eV, it missed the refractive index measured below the gap by 3% on average."}, "notes": ["In a magnet one shift for all transitions is crude, and those within an ion's own shell, which colour many such crystals, are missing. r²SCAN misplaces the f levels of Gd, so the transitions from or to them are unreliable.", "The onsets rest on HSE06's gap, which is too narrow in such halides, and leave out excitons, which lower a real edge and so take back part of that error. In our tests on five, that gap lay from 1.5 eV under the measured edge of absorption to 0.3 above it.", "Coordinates of k are in the reciprocal axes of the conventional cell.", "The remaining notes are on the crystal's structure and ground state.", "The gap of a halide in r²SCAN is typically 25 to 35% too narrow, by our tests.", "r²SCAN can choose the wrong magnetic order, or give one to a crystal that really has none."], "caution": "The crystal's structure or ground state is in some doubt; see the notes after the results.", "structure": {"cell": {"a": 6.989, "b": 10.38, "c": 4.256, "beta": 102.39}, "sites": [["Sr", "2a", 0, 0, 0], ["Gd", "4h", 0, 0.3217, 0.5], ["F", "4g", 0, 0.2433, 0], ["F", "4i", 0.3752, 0, 0.201], ["F", "8j", 0.1885, 0.1343, 0.5729]], "relaxed_in": "r²SCAN", "starting_structure": "a calculated one, made by putting other elements into a structure from the Materials Project or the Crystallography Open Database and relaxing it with the learned potential PET-OMat"}, "values": {"refractive_index_at_long_wavelengths": 1.53, "electronic_permittivity": 2.33, "refractive_index_at_589_nm": 1.53, "refractive_index_at_589_nm_by_polarisation": {"at 29° from c": 1.52, "at 16° from a": 1.54, "along b": 1.54}, "birefringence_at_long_wavelengths": 0.026, "birefringence_at_589_nm": 0.027, "abbe_number": 120, "onset_of_direct_absorption_at_1_per_μm_eV": 9.38, "onset_above_band_gap_eV": 0.18, "onset_of_direct_absorption_at_10_per_μm_eV": 9.78, "direct_absorption_at_589_nm_per_μm": 0, "efficiency_of_an_ideal_solar_cell_0.5_μm_thick_by_direct_absorption_percent": 0.0}, "ground_state": {"method": "r²SCAN", "program": "dft", "energy_above_hull_meV_per_atom": 26, "magnetic_order": "antiferromagnetic", "kind_of_order_is_decided_in_this_method": false}, "notes_on_the_results": {"notes": ["Every transition is moved up by 2.89 eV, which makes the least direct gap 9.25 eV, as in HSE06. The band gap in HSE06 is 9.20 eV, and without phonons nothing is absorbed between the two.", "The transition across r²SCAN's least direct gap, at the zone-boundary point k = (0, 1, 0), is forbidden or nearly so: its Kane energy 2|p|²/m is under 0.01 eV. No transition at that point up to 3.0 eV higher has a mean Kane energy of 1 eV.", "The polarisations' onsets lie close together: their spread, from where one reaches 1 per μm to where all do, is 0.04 eV.", "Up to 16 eV, the mean ε₂, smoothed by 0.1 eV, has peaks of 0.86 at 11.5 eV and 4.1 at 14.1 eV.", "The remaining notes are on the crystal's structure and ground state.", "The magnetic order is undecided, since the lowest states are too close to rank with confidence.", "The gap depends on the order: in r²SCAN and on the same k-points, another state, with a net moment of 14.0 μB per formula unit, has a gap that is 0.11 eV narrower."]}, "run_times": {"this_property": ["HSE06 single point with band energies (11 atoms, 36 k-points, bands at 5 k-points, spin-polarised): 34 s on 16 vCPUs (Intel Xeon).", "r²SCAN single point with independent-particle optics (11 atoms, 270 k-points, 135-point k-mesh for the optics, 116 bands, k·p interpolation between the k-points, spin-polarised): 71 s on 16 vCPUs (Intel Xeon).", "r²SCAN single point with independent-particle optics (11 atoms, 270 k-points, 1 k-point for the optics, 52 empty bands, spin-polarised): 2.2 min on 16 vCPUs (Intel Xeon).", "Together these used 63 vCPU-minutes."]}}